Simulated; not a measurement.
{"step": "Al(CH3CH(CH2)CH3)2Br* → Al(CH3CH(CH2)CH3)2* + Br*", "abbreviations": {"CH3CH(CH2)CH3": "isobutyl, C4H9"}, "face": "Al₃Sc(111)", "about": "Part of a network of reactions for the thermal atomic layer deposition of Al3Sc on itself. The slab was cut from the crystal at rev-vdW-DF2's lattice (a = 4.094 Å), and is 7.3 Å thick, with its lowest 50% of atoms held and Al and Sc outermost. In rev-vdW-DF2 it had the lowest surface energy of 9 endings of 5 low-index faces that aren't polar, each in its smallest cell, at chemical potentials midway between those of the film's equilibria with its two neighbouring solids. In rev-vdW-DF2's tests of this slab with Cl, CO and an adatom, a finer k-mesh than the energies' moved an energy of adsorption by up to 0.03 eV (2.3%), a wider cell (where the site was the same) by 0.04 eV (2.8%), and more held layers by 0.11 eV (7.6%), where the percentages are of those energies' mean size.", "method": "Plane-wave PAW DFT in our DFT code. rev-vdW-DF2 made the structures and vibrations, from starts that learned potentials proposed, and r²SCAN+rVV10, optB88-vdW and RPBE are single points on those structures. optB88-vdW is close kin to rev-vdW-DF2, so their agreement shows little, and RPBE has no dispersion, so it binds large fragments too weakly. A star marks what is adsorbed. Each fragment is alone in its cell on a clean face, where a film that grows is crowded and rough. Energies are electronic, with no zero-point energy unless they say so. The slab is Al84Sc28, with its lowest 56 atoms held, in a cell of 2.03 nm² by 25 Å, with a dipole correction. Its k-mesh is 2×2 shifted for structures and 2×2 shifted for energies, which are extrapolated from a Gaussian smearing of 0.2 eV. Each energy had a search for lower electronic states. rev-vdW-DF2's also tested for a magnet, and the other methods have spin only where it found one. Wavenumbers are with the slab held still, so by the reduced mass the stretch of a bond to one of its atoms is too low, by up to about half where that atom is much the lighter. Reactants and products are each at their lowest found, and apart, from runs that aren't among those timed here. Free molecules and solids were relaxed in rev-vdW-DF2 too, in cells and meshes of their own, and each method has one cutoff for them and the slab. Atoms count as bonded within 1.22 times the sum of their covalent radii plus 0.1 Å, and hollows of different stacking aren't told apart.", "search": "The learned potential PET-MAD began 18 scans and 40 guesses with the bonds half made, and refined the lowest, which it also tried at 24 other places. Another learned potential climbed from 32 copies of the lowest tops. DFT tried 4 of the lowest paths, and a lower one may exist. Moves between sites and conformers are taken to be faster than the step. One calculator jumped between all these structures, which is the likely cause of any warning on its trajectory's energy.", "known_errors": ["Against 15 barriers of small molecules on Ru, Rh, Ir and NiAl, derived from measurements (three are those of functionals that match molecular beams, one of them RPBE), the mean absolute error was 0.41 eV (46% of the mean size) in rev-vdW-DF2, 0.50 (55%) in r²SCAN+rVV10, 0.35 (39%) in optB88-vdW and 0.16 (18%) in RPBE. On average rev-vdW-DF2 put the 7 from the gas 0.56 eV (77%) too low, the 5 splittings on the surface 0.29 eV (31%) too low and the 3 recombinations 0.28 eV (22%) too high. In rev-vdW-DF2, 29 differences between them of over 0.2 eV (0.87 on average) were 58% off, and 86% had the right sign. So rev-vdW-DF2 missed our pass mark (0.2 eV and 25%, with differences under 50% off and 85% right in sign). RPBE met it. Trends between faces are barely tested. No measured case had a halogen, a precursor or a large ligand, or was on Mo or a silicide.", "In all 26 whole reactions that were checked against tabulated enthalpies (of metal halides, carbonyls and RuO₄), all four methods put the way from the gaseous precursor to the film too far uphill, by a mean 1.6 to 1.9 eV a molecule (47% to 57% of the mean size). Their spread doesn't show this error, and how it's shared among the steps is unknown.", "A random 162 steps were searched again on PET-MAD alone, about three times as hard and from another seed. In rev-vdW-DF2 its top was over 0.1 eV lower (about 14% of a typical barrier) in 24, and that much higher in 11. Only 10 of the lower ones were converged saddles that lead to the products, and those were at most 0.5 eV lower.", "As a test of the program alone, VASP made r²SCAN+rVV10 single points on the same structures for 1099 steps of smaller fragments without spin. Its barriers differed from our DFT code's by a mean 0.004 eV (0.6% of their mean size), and by at most 0.03."], "outcome": "On the lowest proposed path DFT found no saddle, and its start relaxed straight to the products. The top is no stationary point: DFT relaxed it with its reacting coordinates held where PET-MAD's path was highest, and with springs on any other bond within the adsorbate that was about to part.", "top_above_the_reactants_eV": {"r²SCAN+rVV10": 0.05, "optB88-vdW": 0.05, "RPBE": 0.01}, "top_above_the_free_molecule_eV": {"rev-vdW-DF2": -1.93, "r²SCAN+rVV10": -1.93, "optB88-vdW": -1.99, "RPBE": -0.29, "range": "1.70 eV, 111% of their mean size (0.06 eV without RPBE)", "signs": "agree"}, "reaction_energy_eV": {"rev-vdW-DF2": -0.17, "r²SCAN+rVV10": -0.18, "optB88-vdW": -0.14, "RPBE": -0.25, "range": "0.11 eV, 59% of their mean size (0.04 eV without RPBE)", "signs": "agree"}, "rates": {"about": "By transition-state theory, at kT/h over the highest in free energy of the top and the two sides, with no tunnelling, diffusion or count of equivalent paths. Where two fragments meet, a constant is per site, and is to be multiplied by both coverages. The adsorbate's atoms vibrate harmonically on a rigid slab, with imaginary modes and those under 50 cm⁻¹ raised to that, which understates the entropy of what is loosely bound.", "°C": [200, 300, 400], "forward": {"rev-vdW-DF2_zero_point_change_to_the_top_eV": -0.01, "rev-vdW-DF2_prefactor_over_the_top_at_300_°C_per_s": "6.1e+12", "log10_rate_constant_per_s": {"rev-vdW-DF2": [12.7, 12.7, 12.7], "r²SCAN+rVV10": [12.3, 12.4, 12.5], "optB88-vdW": [12.3, 12.4, 12.5], "RPBE": [12.8, 12.8, 12.8], "range": [0.5, 0.4, 0.3], "range_without_RPBE": [0.4, 0.3, 0.2]}}, "backward": {"rev-vdW-DF2_zero_point_change_to_the_top_eV": -0.01, "rev-vdW-DF2_prefactor_over_the_top_at_300_°C_per_s": "2.0e+12", "log10_rate_constant_per_s": {"rev-vdW-DF2": [10.4, 10.8, 11.0], "r²SCAN+rVV10": [9.9, 10.4, 10.6], "optB88-vdW": [10.4, 10.7, 11.0], "RPBE": [9.6, 10.1, 10.4], "range": [0.8, 0.7, 0.6], "range_without_RPBE": [0.5, 0.4, 0.4]}}, "from_the_gas": {"about": "Of an ideal gas that is trapped at every collision, and then either leaves or takes this step, on 15 sites a nm².", "collisions_per_site_and_s_at_10_Pa": [5400.0, 4900.0, 4600.0], "log10_chance_per_collision": {"rev-vdW-DF2": [0.0, 0.0, 0.0], "r²SCAN+rVV10": [0.0, 0.0, 0.0], "optB88-vdW": [0.0, 0.0, 0.0], "RPBE": [-3.4, -3.8, -4.1], "range": [3.4, 3.8, 4.1], "range_without_RPBE": [0.0, 0.0, 0.0]}}}, "in_rev-vdW-DF2": {"apart": {"Al(CH3CH(CH2)CH3)2Br*": "Al to 2 Al and 1 Sc; Br to 1 Sc", "Al(CH3CH(CH2)CH3)2*": "Al to 2 Al and 1 Sc; C to 1 Sc; H to 1 Sc", "Br*": "Br to 2 Al and 1 Sc"}, "along_the_path": {"top": {"eV_against_the_top_on_the_structures_mesh": 0.0, "parting_Al1–Br2_Å": 3.18, "bonded": "Al to 2 Al and 1 Sc; Br to 2 Al and 1 Sc; H to 1 Sc"}, "after": {"eV_against_the_top_on_the_structures_mesh": -0.11, "parting_Al1–Br2_Å": 4.0, "bonded": "Al to 2 Al and 1 Sc; Br to 1 Al and 1 Sc; C to 1 Sc; H to 1 Sc"}}, "at_the_top": {"bonds_to_the_slab_Å": {"Al1–Al(s)": [2.72, 2.75], "Al1–Sc(s)": [2.92], "Br2–Sc(s)": [2.7], "Br2–Al(s)": [2.93, 2.97], "H18–Sc(s)": [2.27]}, "own_bonds_Å": {"Al1–C3": 2.0, "C3–C6": 1.54, "C6–C8": 1.53, "C6–C12": 1.53, "Al1–C16": 2.02, "C16–C19": 1.54, "C19–C21": 1.53, "C19–C25": 1.53}, "bader_charge_e": -0.71, "bader_charges_e": {"Al1": 1.53, "Br2": -0.7, "C3": -0.66, "C6": 0.08, "C8": 0.01, "C12": 0.02, "C16": -0.71, "C19": 0.08, "C21": 0.02, "C25": 0.02}, "work_function_eV": {"clean": 4.43, "with_it": 4.27}, "d_band_centre_of_the_bonded_atoms_when_clean_eV": 1.96, "largest_move_of_a_slab_atom_Å": 0.21, "wavenumbers_cm-1": "15 39 41 54 58 60 66 77 80 91 110 122 145 177 202 215 238 241 265 273 311 343 373 383 414 420 570 591 643 663 800 805 886 897 920 931 938 939 985 996 1045 1058 1135 1139 1150 1167 1181 1186 1258 1267 1290 1303 1345 1347 1361 1362 1371 1381 1425 1426 1434 1434 1445 1447 1448 1451 2693 2712 2846 2881 2896 2907 2910 2920 2925 2946 2967 2972 2986 2986 2990 2993 2995 3001", "structure_Å": "Al1 0.00 0.00 2.11; Br2 1.96 2.51 2.17; C3 1.35 -0.84 3.32; H4 1.10 -0.54 4.36; H5 2.33 -0.37 3.10; C6 1.48 -2.37 3.27; H7 1.67 -2.65 2.20; C8 0.19 -3.06 3.69; H9 -0.66 -2.77 3.05; H10 -0.06 -2.80 4.73; H11 0.28 -4.16 3.63; C12 2.68 -2.86 4.09; H13 2.55 -2.61 5.15; H14 3.61 -2.40 3.74; H15 2.79 -3.96 4.01; C16 -1.81 0.58 2.78; H17 -2.08 -0.24 3.47; H18 -2.68 0.58 2.07; C19 -1.86 1.93 3.53; H20 -1.49 2.72 2.84; C21 -0.95 1.92 4.76; H22 0.10 1.74 4.50; H23 -1.00 2.88 5.30; H24 -1.27 1.12 5.46; C25 -3.30 2.29 3.92; H26 -3.71 1.53 4.60; H27 -3.95 2.34 3.04; H28 -3.34 3.26 4.43; Sc(s) -1.92 0.39 -0.06; Al(s) 0.23 -1.55 -0.11; Al(s) 0.74 1.30 -0.21; Sc(s) 3.49 2.29 -0.05; Al(s) 1.30 4.32 -0.10"}}, "notes": ["Whatever has over nine atoms other than H is in a wider cell than the rest. Each energy is taken against its own cell's clean slab.", "Another path has a saddle in rev-vdW-DF2, at +0.36 eV from this top.", "No barrier was sought between the gas and its adsorbed state."], "run_times": ["a search for a fragment's poses with the learned potential PET-MAD (140 atoms): 1,077 s on 16 vCPUs (Intel Xeon).", "a search for a step's saddles with the learned potential PET-MAD (140 atoms): 1,328 s on 16 vCPUs (Intel Xeon).", "rev-vdW-DF2 search for a saddle and its ends in our DFT code, with the learned potential PET-MAD choosing the steps, 2 runs (140 atoms): 1,630 to 1,765 s each on 16 vCPUs (Intel Xeon).", "rev-vdW-DF2 relaxation of a slab in our DFT code (112 atoms): 53 s on 16 vCPUs (AMD EPYC).", "rev-vdW-DF2 single point on a slab in our DFT code, with a search for lower electronic states, 3 runs (112 to 140 atoms): 30 to 324 s each on 16 vCPUs (AMD EPYC).", "r²SCAN+rVV10 single point on a slab in our DFT code, with a search for lower electronic states, 2 runs (112 to 140 atoms): 126 to 184 s each on 16 vCPUs (AMD EPYC, Intel Xeon).", "optB88-vdW single point on a slab in our DFT code, with a search for lower electronic states, 2 runs (112 to 140 atoms): 43 to 51 s each on 16 vCPUs (AMD EPYC).", "RPBE single point on a slab in our DFT code, with a search for lower electronic states, 2 runs (112 to 140 atoms): 31 to 40 s each on 16 vCPUs (AMD EPYC).", "searches for saddles and their ends with a learned potential, and not DFT (140 atoms): 36 s on one shared H100.", "rev-vdW-DF2 force constants of an adsorbate by finite differences in our DFT code, 5 runs (140 atoms): 614 to 1,623 s each on 16 vCPUs (AMD EPYC, Intel Xeon)."]}